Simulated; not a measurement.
{"formula": "Rb3B6O10Br", "space_group": "R3m", "property": "spin–orbit splittings at the band edges", "method": {"name": "r²SCAN with spin–orbit coupling", "program": "dft", "known_error": "In our tests on 11 semiconductors with no atom heavier than tellurium, r²SCAN's split-off energies were typically 5% under the measured ones (in Carrier and Wei, arXiv:cond-mat/0403409), while its gaps are usually too narrow, and its spin splittings have had only one test against measurement (Sakano et al., arXiv:1205.3005)."}, "notes": ["The bands, and so the gap, were made self-consistent with spin–orbit coupling, with no atom moved.", "Coordinates of k are in the reciprocal axes of the conventional cell.", "The remaining notes are on the crystal's structure and ground state.", "The gap in r²SCAN is typically 20 to 30% too narrow, by our tests."], "structure": {"cell": {"a": 10.294, "c": 9.058}, "sites": [["Rb", "9b", 0.1522, 0.8478, 0], ["B", "9b", 0.1468, 0.8532, 0.5546], ["B", "9b", 0.2461, 0.7539, 0.3405], ["O", "3a", 0, 0, 0.6777], ["O", "9b", 0.217, 0.783, 0.4909], ["O", "18c", 0.105, 0.438, 0.2606], ["Br", "3a", 0, 0, 0.2284]], "relaxed_in": "r²SCAN", "starting_structure": "a guess, made by putting other elements into another crystal's structure, and relaxing or resizing it with learned potentials"}, "values": {"r²SCAN_gap_without_the_coupling_eV": 5.84, "r²SCAN_gap_with_the_coupling_eV": 5.7, "valence_top_at": "near k = (0.04, 0.12, 0.04)", "conduction_bottom_at": "Γ", "valence_spin_splitting_meV": 44, "valence_spin_splitting_coefficient_α_eV_Å": "under 0.05", "conduction_spin_splitting_meV": 0, "conduction_spin_splitting_coefficient_α_eV_Å": "under 0.05"}, "ground_state": {"method": "r²SCAN", "program": "dft", "energy_above_hull_meV_per_atom": 4, "magnetic_order": "none"}, "notes_on_the_results": {"notes": ["Without the coupling, neither edge is a threefold level that lies clear of the other bands, so no split-off energy is given.", "Spins at the valence edge: the next level's spin isn't opposed to the edge's. The edge and the nearest level with an opposed spin lie 44 meV apart. The edge lies 0.110 Å⁻¹ from Γ, where time reversal makes them meet, and 13 meV higher than the band there. Near Γ they have no splitting that is linear in k, or one with a coefficient under 0.05 eV Å.", "Spins at the conduction edge: the band's two branches lie within 1 meV of each other. Near Γ they have no splitting that is linear in k, or one with a coefficient under 0.05 eV Å. The fit gives about 0.010, which is too small to be resolved here."]}, "run_times": {"this_property": ["r²SCAN+SOC single point with band energies (20 atoms, 54 k-points, with a search for the band edges over many further k-points): 41 s on 16 vCPUs (Intel Xeon)."]}}